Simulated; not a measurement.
{"formula": "MnFePt2", "space_group": "Cmmm", "property": "electric field gradients and quadrupole couplings", "method": {"name": "r²SCAN", "program": "dft", "known_error": "These runs use the DFT code's usual PAW data, as the ground state did."}, "notes": ["The gradients are for atoms at rest. Vzz is the tensor's principal value of largest size. A coupling is the size of eQVzz/h, for the isotope's tabulated quadrupole moment Q (Stone, IAEA, INDC(NDS)-0833, 2021).", "Spin–orbit coupling is left out, which can move the gradients at and beside Pt. In our tests it moved some heavy elements' by next to nothing, and Bi's in Bi₂Se₃ by over half.", "We haven't compared a gradient at Pt with measurement, so the known error doesn't cover it.", "The gradients are those of the magnetic state, whose order, uneven filling of the orbitals or slight distortion can give a site a gradient or an asymmetry that the structure's symmetry forbids. Where it makes a site's atoms differ, the largest is given. An NQR line leaves out the hyperfine field of that order, which would split it.", "The remaining notes are on the crystal's structure and ground state.", "r²SCAN puts the magnetic metals Cr, Fe and Co too low in energy beside many of their compounds, so one that has been made can seem unstable, most of all where that element is among its competing phases.", "r²SCAN can give a metal moments that are too large, or that the real one lacks, and can choose the wrong order."], "caution": "Some of these results are doubtful; see the notes after them.", "structure": {"cell": {"a": 5.615, "b": 7.268, "c": 2.804}, "sites": [["Mn", "2a", 0, 0, 0], ["Fe", "2b", 0.5, 0, 0], ["Pt", "4f", 0.25, 0.25, 0.5]], "relaxed_in": "r²SCAN", "starting_structure": "a calculated one from the Alexandria database"}, "values": {"sites": {"Mn": {"Vzz_1e21_V_per_m2": -2.65, "asymmetry": 0.02, "isotope": "55Mn", "quadrupole_coupling_size_MHz": 21.2, "highest_NQR_line_MHz": 6.35}, "Fe": {"Vzz_1e21_V_per_m2": -0.59, "asymmetry": 0.13}, "Pt": {"Vzz_1e21_V_per_m2": 9.57, "asymmetry": 0.1, "Vzz_axis": "at 41° to its shortest bond (to Fe)"}}}, "ground_state": {"method": "r²SCAN", "program": "dft", "energy_above_hull_meV_per_atom": 33, "magnetic_order": "antiferromagnetic"}, "notes_on_the_results": {"notes": ["Among the atoms of Pt, Vzz lies along 2 different directions.", "By Löwdin's projections in the DFT code, Pt's d orbitals hold 9.08 electrons, and dxy + dx²−y² − (dxz + dyz)/2 − dz² is −0.04, with z along the axis of Vzz. These counts move charge from anions to cations, so they compare only between sites with like neighbours, and to about 0.03 electron. A positive imbalance makes Vzz more positive, but uneven p orbitals, which aren't counted, often outweigh it.", "The gradient at Pt is what is left of large parts that cancel.", "At Mn and Fe, a coarser mesh of k-points may change the gradient by up to a quarter, or by 0.04 × 10²¹ V/m² where it is small.", "The remaining notes are on the crystal's structure and ground state.", "Another structure of this formula, one from the Materials Project in space group P4/mmm, lies 15 meV per atom below the crystal."]}, "run_times": {"this_property": ["r²SCAN single point with electric field gradients (8 atoms, 3,456 k-points, spin-polarised): 2.2 min on 16 vCPUs (Intel Xeon).", "r²SCAN single point with electric field gradients on a coarser k-mesh as a check (8 atoms, 1,536 k-points, spin-polarised): 48 s on 16 vCPUs (Intel Xeon).", "r²SCAN single point (8 atoms, 810 k-points, spin-polarised): 49 s on 16 vCPUs (Intel Xeon).", "Together these used 62 vCPU-minutes."]}}